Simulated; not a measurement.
{"material": "amorphous SiO₂/largely crystalline HfO₂ with an oxide layer of 75% Ag and 25% Mg", "family": "dipole layers between amorphous silica and largely crystalline hafnia", "design": {"dopant": "Mg", "codopant": "Ag", "share": 75}, "added_cations_1e14_per_cm2": {"Ag": 5.44, "Mg": 1.81}, "method": "Learned potentials made this structure. NEP89 quenched the two films, and PET-MAD relaxed them, and then, with every mass set to 25 u, melted the middle of the stack at 5000 K, held it at 3200 K for 4.5 ps, cooled it to 1400 K in 9 ps and then to 100 K, and relaxed it. r²SCAN at 500 eV (PAW, Γ point, dipole correction) then relaxed it for up to 12 steps, towards 0.12 eV/Å. Atoms tagged 0 stayed where the potentials put them, and those tagged 2 moved as one body. The undoped stacks' and crystalline oxides' values were calculated beforehand in the DFT code, with the same PAW files. A threshold shift is the vacuum step of a blank, which is the same stack with a layer of HfO₂, less this stack's.", "check_against_measurements": "This method missed its check: for six elements, differences between mean shifts were 0.32 V off, where 0.25 was allowed and predicting no change gives 0.44. That supports a large change's direction, and not its size. The other quantities are unchecked. No measured shift was compared for Ag.", "limits": "There is no silicon channel, gate metal or fixed charge, and the layer was put at the interface by hand. The potentials have no explicit long-range electrostatics. PET-MAD's energies favour large dipoles more than r²SCAN's do, so it probably exaggerates differences between layers. The slab's free faces can set its gap. The melt's height is fixed by an assumed volume for each oxide, which the added thickness mostly repeats.", "note": "This is one small glass. Its step scatters from glass to glass by 0.6 to 1.2 V, depending on the layer, so only the mean of many is a prediction. A state's shares are as the DFT code divides it among the atoms, and another division would give other shares.", "zero_of_the_shifts": "The blank only adds HfO₂ to HfO₂, which should shift nothing, yet its vacuum step lies 0.26 ± 0.05 V from that of the stack with no layer, for an unknown cause. So the zero of these shifts is unsure by about that much, and those from the blank were mostly more negative than the measured ones.", "threshold_shift_of_all_cells_V": {"mean": -0.831, "standard_error": 0.078, "cells": 123, "mean_from_the_stack_with_no_layer": -0.569}, "r2SCAN": {"vacuum_step_hafnia_less_silica_eV": 0.521, "slab_gap_eV": 2.428, "highest_filled_state_shares": {"Si": 0.02, "O": 0.46, "Hf": 0.01, "Ag": 0.51, "Mg": 0.0}, "lowest_empty_state_shares": {"Si": 0.15, "O": 0.49, "Hf": 0.01, "Ag": 0.34, "Mg": 0.0}, "threshold_shift_V": -2.049, "largest_force_left_eV_per_angstrom": 0.108, "dopants": {"Ag": {"effective_coordination_number": 3.56, "oxygen_bond_angstrom": 2.391, "share_of_its_oxygens_on_Si": 0.65, "share_of_its_oxygens_on_Hf": 0.59}, "Mg": {"effective_coordination_number": 3.97, "oxygen_bond_angstrom": 1.974, "share_of_its_oxygens_on_Si": 0.38, "share_of_its_oxygens_on_Hf": 0.88}}, "Si_O_Si_bridges": 42, "oxygens_on_one_Si": 11, "O_O_bonds": 0}, "structure_from_the_learned_potentials": {"cell_angstrom": [10.5, 10.5, 28.0], "elements": "Si O O O O O O O O O Si O Si O O Si Si Si O O O O Si O O O O O Si O O Si O O O Si Si O O O O O O O O Si O Si O O Si Si Si O Si Si Si Si O O Si O O Si O O O Si O O Si O O O Hf Hf Hf O O Hf Hf O O O O Hf O O O Hf O O Hf O O O Hf O O Hf Hf Hf O Hf O O O O Hf O Hf O O O Hf Hf O O O O Hf O Hf O Hf O O O O Hf O O O O O O O Hf O O O O Hf Hf O Ag Ag Ag Ag Ag Ag Mg O O O Mg O", "tags": "1011111110001011000010010010010011111100010010001011111110001100110001112112111111112222111212121212212112212222211121222121221212221121112112221111111111111", "positions_angstrom": [[6.823, 4.077, 11.752], [1.604, 3.578, 8.439], [8.937, 1.708, 9.483], [9.364, 1.162, 13.831], [7.146, 5.507, 11.077], [8.201, 9.698, 9.621], [5.764, 9.835, 10.43], [8.288, 3.293, 11.664], [3.902, 6.663, 10.351], [5.848, 6.997, 8.802], [1.526, 3.075, 6.906], [8.261, 9.441, 5.174], [9.454, 2.778, 10.631], [1.726, 1.472, 6.84], [9.595, 6.597, 11.848], [0.294, 1.664, 13.249], [8.939, 3.014, 5.821], [4.393, 4.19, 6.848], [9.164, 0.213, 7.298], [5.529, 4.785, 5.789], [3.847, 1.173, 10.0], [5.599, 0.946, 6.003], [9.341, 0.075, 5.68], [0.834, 3.002, 14.007], [7.541, 5.536, 7.359], [2.897, 3.779, 6.242], [3.563, 4.314, 13.104], [0.413, 10.182, 5.418], [8.28, 0.438, 8.618], [2.586, 7.649, 12.392], [4.138, 5.215, 8.081], [7.196, 8.347, 5.807], [10.087, 4.126, 9.856], [7.385, 8.04, 11.508], [0.959, 6.335, 8.298], [7.98, 0.315, 13.703], [1.728, 7.9, 8.385], [4.467, 4.784, 15.341], [1.435, 9.415, 7.658], [3.192, 10.084, 5.77], [8.231, 4.339, 5.117], [8.062, 9.361, 14.44], [5.116, 2.912, 7.544], [6.744, 0.899, 8.333], [8.496, 6.871, 9.439], [7.1, 5.345, 5.799], [7.702, 2.66, 6.844], [7.386, 6.855, 8.303], [3.283, 7.612, 7.97], [7.171, 6.848, 5.119], [0.909, 4.912, 9.256], [4.308, 6.634, 8.789], [2.419, 6.961, 10.942], [0.062, 2.069, 11.622], [4.91, 0.21, 9.422], [8.237, 6.707, 11.05], [7.295, 9.533, 10.976], [1.708, 10.411, 6.402], [7.702, 8.119, 7.336], [9.097, 1.572, 5.029], [4.764, 5.146, 13.785], [2.405, 8.354, 14.87], [4.488, 10.1, 7.999], [6.295, 1.896, 7.141], [1.684, 8.108, 10.008], [1.684, 5.482, 10.627], [5.653, 8.899, 5.824], [4.717, 10.113, 6.39], [10.487, 3.394, 6.332], [6.284, 4.626, 13.293], [3.55, 8.028, 13.73], [5.713, 3.141, 11.152], [4.609, 5.89, 22.971], [0.524, 5.847, 19.389], [0.94, 7.046, 15.676], [6.047, 9.393, 21.444], [2.93, 0.128, 15.291], [9.692, 7.102, 14.649], [10.326, 8.589, 16.662], [6.967, 4.012, 18.869], [3.332, 7.69, 18.929], [6.464, 5.911, 19.341], [3.544, 1.877, 18.827], [10.437, 5.832, 16.956], [2.167, 5.892, 22.92], [0.797, 2.392, 21.439], [9.859, 9.392, 22.971], [4.933, 0.643, 21.153], [3.475, 5.782, 19.362], [2.551, 3.797, 14.994], [8.653, 7.697, 18.29], [10.182, 7.642, 21.156], [5.032, 0.526, 18.491], [4.934, 7.641, 21.157], [4.847, 7.459, 17.696], [10.183, 4.143, 21.155], [6.712, 7.816, 18.505], [2.167, 2.392, 22.912], [5.16, 4.164, 17.856], [8.713, 4.14, 22.548], [6.05, 2.392, 21.449], [0.147, 4.303, 18.195], [9.859, 5.891, 22.97], [8.448, 8.092, 16.05], [3.451, 9.802, 18.932], [4.933, 4.14, 21.156], [2.208, 0.639, 20.957], [8.74, 3.83, 18.079], [0.798, 5.893, 21.445], [2.167, 9.395, 22.917], [3.461, 4.139, 22.545], [7.418, 2.394, 22.927], [7.461, 4.137, 20.964], [1.694, 5.554, 14.659], [3.393, 3.947, 18.759], [0.074, 7.706, 18.521], [7.46, 0.647, 20.964], [0.896, 2.495, 19.184], [7.46, 7.641, 20.963], [4.608, 9.391, 22.968], [3.461, 0.64, 22.542], [6.188, 2.202, 19.286], [6.047, 5.89, 21.446], [4.626, 6.79, 13.74], [3.462, 7.64, 22.546], [7.418, 9.395, 22.917], [6.033, 9.476, 19.37], [2.211, 4.143, 20.958], [0.767, 9.434, 19.319], [8.712, 7.641, 22.547], [9.861, 2.39, 22.968], [10.182, 0.641, 21.153], [1.949, 7.471, 17.581], [2.121, 3.986, 17.158], [4.608, 2.389, 22.971], [3.336, 1.94, 14.722], [1.747, 0.494, 16.793], [1.83, 0.66, 18.758], [7.418, 5.893, 22.919], [6.686, 1.0, 14.334], [6.955, 9.19, 16.885], [2.21, 7.641, 20.962], [0.798, 9.392, 21.443], [8.713, 0.641, 22.547], [7.766, 0.09, 12.07], [3.48, 3.474, 10.913], [8.079, 5.537, 14.45], [5.058, 1.895, 13.036], [2.723, 0.733, 11.763], [10.467, 4.951, 13.003], [10.395, 8.545, 12.979], [5.334, 5.812, 16.738], [7.14, 6.543, 16.429], [4.583, 0.213, 16.54], [1.362, 0.414, 13.416], [5.985, 9.955, 15.342], [4.378, 9.423, 13.952]]}, "structure_after_r2SCAN": {"cell_angstrom": [10.5, 10.5, 28.0], "elements": "Si O O O O O O O O O Si O Si O O Si Si Si O O O O Si O O O O O Si O O Si O O O Si Si O O O O O O O O Si O Si O O Si Si Si O Si Si Si Si O O Si O O Si O O O Si O O Si O O O Hf Hf Hf O O Hf Hf O O O O Hf O O O Hf O O Hf O O O Hf O O Hf Hf Hf O Hf O O O O Hf O Hf O O O Hf Hf O O O O Hf O Hf O Hf O O O O Hf O O O O O O O Hf O O O O Hf Hf O Ag Ag Ag Ag Ag Ag Mg O O O Mg O", "tags": "1011111110001011000010010010010011111100010010001011111110001100110001112112111111112222111212121212212112212222211121222121221212221121112112221111111111111", "positions_angstrom": [[6.826, 4.015, 11.604], [1.604, 3.578, 8.439], [8.928, 1.715, 9.421], [9.213, 1.112, 13.783], [7.211, 5.459, 10.982], [8.216, 9.676, 9.587], [5.768, 9.722, 10.373], [8.309, 3.257, 11.637], [3.868, 6.672, 10.327], [5.848, 6.997, 8.802], [1.526, 3.075, 6.906], [8.261, 9.441, 5.174], [9.446, 2.752, 10.585], [1.726, 1.472, 6.84], [9.712, 6.529, 11.682], [0.151, 1.511, 13.151], [8.939, 3.014, 5.821], [4.393, 4.19, 6.848], [9.164, 0.213, 7.298], [5.529, 4.785, 5.789], [3.84, 1.09, 10.006], [5.599, 0.946, 6.003], [9.341, 0.075, 5.68], [0.694, 2.83, 13.922], [7.541, 5.536, 7.359], [2.897, 3.779, 6.242], [3.474, 4.136, 12.781], [0.413, 10.182, 5.418], [8.28, 0.438, 8.618], [2.451, 7.512, 12.347], [4.138, 5.215, 8.081], [7.196, 8.347, 5.807], [10.059, 4.094, 9.794], [7.449, 7.974, 11.467], [0.94, 6.322, 8.231], [7.887, 0.18, 13.637], [1.714, 7.881, 8.354], [4.376, 4.384, 15.054], [1.435, 9.415, 7.658], [3.192, 10.084, 5.77], [8.231, 4.339, 5.117], [8.063, 9.193, 14.257], [5.116, 2.912, 7.544], [6.744, 0.899, 8.333], [8.535, 6.87, 9.383], [7.1, 5.345, 5.799], [7.702, 2.66, 6.844], [7.386, 6.855, 8.303], [3.278, 7.605, 7.939], [7.171, 6.848, 5.119], [0.874, 4.905, 9.216], [4.302, 6.64, 8.781], [2.353, 6.892, 10.884], [0.01, 1.944, 11.535], [4.931, 0.167, 9.424], [8.308, 6.65, 10.99], [7.301, 9.455, 10.923], [1.708, 10.411, 6.402], [7.702, 8.119, 7.336], [9.097, 1.572, 5.029], [4.653, 4.914, 13.543], [2.273, 8.127, 14.806], [4.488, 10.1, 7.999], [6.295, 1.896, 7.141], [1.656, 8.074, 9.966], [1.669, 5.43, 10.55], [5.653, 8.899, 5.824], [4.717, 10.113, 6.39], [10.487, 3.394, 6.332], [6.19, 4.469, 13.092], [3.418, 7.789, 13.669], [5.824, 3.063, 10.847], [4.201, 5.447, 22.629], [0.118, 5.37, 19.028], [0.765, 6.706, 15.442], [5.64, 8.95, 21.102], [2.718, -0.108, 15.05], [9.55, 6.798, 14.373], [10.085, 8.175, 16.451], [6.661, 3.576, 18.542], [3.092, 7.273, 18.644], [6.159, 5.478, 18.966], [3.154, 1.486, 18.626], [10.213, 5.238, 16.448], [1.76, 5.449, 22.577], [0.39, 1.949, 21.097], [9.452, 8.949, 22.628], [4.525, 0.2, 20.811], [3.23, 5.385, 19.155], [2.436, 3.535, 14.824], [8.374, 7.207, 17.943], [9.774, 7.199, 20.814], [4.652, 0.147, 18.305], [4.526, 7.198, 20.815], [4.552, 7.039, 17.353], [9.776, 3.7, 20.813], [6.437, 7.402, 18.156], [1.76, 1.949, 22.57], [4.858, 3.731, 17.554], [8.306, 3.698, 22.206], [5.643, 1.949, 21.107], [-0.157, 3.831, 17.827], [9.452, 5.448, 22.628], [8.243, 7.713, 15.728], [3.053, 9.38, 18.609], [4.526, 3.698, 20.814], [1.801, 0.197, 20.615], [8.403, 3.415, 17.672], [0.391, 5.45, 21.102], [1.76, 8.953, 22.575], [3.054, 3.696, 22.203], [7.011, 1.952, 22.584], [7.054, 3.694, 20.622], [1.782, 5.364, 14.443], [3.136, 3.553, 18.526], [-0.229, 7.306, 18.297], [7.053, 0.204, 20.622], [0.465, 2.039, 18.846], [7.052, 7.199, 20.621], [4.201, 8.948, 22.626], [3.054, 0.197, 22.2], [5.828, 1.786, 18.972], [5.64, 5.448, 21.104], [4.491, 6.559, 13.66], [3.055, 7.197, 22.204], [7.01, 8.952, 22.575], [5.632, 9.006, 19.034], [1.804, 3.7, 20.616], [0.35, 9.07, 19.006], [8.305, 7.198, 22.204], [9.454, 1.947, 22.626], [9.774, 0.198, 20.81], [1.627, 6.978, 17.385], [1.917, 3.59, 16.901], [4.201, 1.946, 22.629], [3.195, 1.684, 14.404], [1.447, 0.223, 16.469], [1.452, 0.255, 18.439], [7.011, 5.45, 22.577], [6.555, 0.8, 14.261], [6.712, 8.772, 16.563], [1.803, 7.198, 20.62], [0.39, 8.949, 21.101], [8.306, 0.198, 22.205], [7.702, 0.054, 11.995], [3.536, 3.299, 10.726], [8.248, 4.573, 15.08], [5.068, 1.831, 12.869], [2.68, 0.64, 11.763], [10.277, 4.831, 13.009], [10.31, 8.492, 12.923], [5.128, 5.402, 16.474], [6.896, 6.16, 16.093], [4.333, -0.047, 16.34], [1.148, 0.199, 13.283], [5.76, 9.741, 15.162], [4.228, 9.201, 13.797]]}, "run_times": ["melt and quench of 2 cells with the learned potential PET-MAD, 64 runs (157 atoms): 2,581 to 6,597 s each on 4 vCPUs (AMD EPYC, Intel Xeon).", "r²SCAN relaxation, 125 runs (157 atoms): 120 to 1,118 s each on 16 vCPUs (AMD EPYC, Intel Xeon).", "HSE06 single point, 4 runs (157 atoms): 373 to 488 s each on 16 vCPUs (AMD EPYC)."]}